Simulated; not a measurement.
{"material": "amorphous Zn₄₈In₃₉Sn₁₃ oxide", "family": "amorphous oxide semiconductors", "design": {"base": "Zn", "second": "Sn", "second_percent": 13, "third": "In", "third_percent": 39, "fourth": null, "fourth_percent": 0}, "nominal_atomic_percent": {"In": 16.77, "O": 56.99, "Sn": 5.59, "Zn": 20.65}, "method": "One cell of this glass, which learned potentials quenched from the melt and DFT then relaxed. One cell's values scatter about the glass's. Springs kept the hot anions from pairing. So fast a quench leaves more disorder than a real glass has, and the composition may really crystallise or unmix. VASP then calculated the cells in r²SCAN+rVV10 at one k-point, without spin. A cell counts as relaxed if no force is over 0.15 eV/Å. A learned potential proposes how the ions follow a strain or a field, and directions in which it slides are pinned. That can leave one cell's modulus a fifth too high. The moduli are Voigt's averages, an upper bound. Neighbours are counted within 1.32 times the cation's usual distance to its three nearest anions, and their means are over the cations. The mean bond length averages each kind of bond's median. The formation energy is from the elements' crystals and molecules, whose runs had their own cutoff and k-meshes, with no correction. The electrons' responses are plain r²SCAN's. ε∞ is from our DFT code, by perturbation theory on a 3×3×3 mesh, with the cells as VASP had relaxed them. The ions' part of κ is VASP's, with Born charges from a finite field at one k-point. The spectrum is VASP's, of independent electrons on a 3×3×3 mesh, with the empty bands raised by HSE06's shift. Tauc's line is fitted where α is 30,000 to 200,000 per cm, and no gap is given where it ends well below the cells' lowest transitions. The index is at 633 nm, from our DFT code's ε∞, with that spectrum's dispersion.", "check_against_measurements": {"summary": "Against measurements on dense films and bulk glasses of oxides and oxynitrides, this method's mean error, and its root-mean-square error in a change, were: density 1% low and 5% (45 cases); Young's modulus 18% low and 21% (29 cases); index 1% high and 3% (34 cases); dielectric constant κ 3% low and 37% (76 cases); Tauc gap 13% low and 23% (31 cases, and 1 with no value). Over amorphous materials of all sorts, they were 1% high and 2% for 50 bond lengths, and 1% high and 13% for 53 coordination numbers. No formation energy or thermal conductivity was compared. Those cases had ε∞ from VASP's finite field at one k-point, so the index and κ with our DFT code's ε∞ haven't been compared with measurements.", "properties": {"density": {"bar": "met", "least_change_taken_as_resolved": "12%"}, "Young's modulus": {"bar": "missed, with an error in a change of 21% (23% among films), against a bar of 11% and 64% for predicting no change", "least_change_taken_as_resolved": "26%"}, "refractive index": {"bar": "missed, with an error in a change of 4.1% among films, against a bar of 3.5% and 19% for predicting no change", "least_change_taken_as_resolved": "7%"}, "dielectric constant κ": {"bar": "missed, with an error in a change of 37% (45% among films), against a bar of 15% and 90% for predicting no change", "least_change_taken_as_resolved": "57%"}, "mean bond length": {"bar": "missed, with an error in a change of 2.7% among films, against a bar of 2% and 22% for predicting no change", "least_change_taken_as_resolved": "4%"}, "mean coordination number": {"bar": "missed, with an error in a change of 13% (15% among films), against a bar of 10% and 69% for predicting no change", "least_change_taken_as_resolved": "17%"}}}, "atoms_in_the_cell": {"In": 18, "O": 58, "Sn": 5, "Zn": 21}, "density_g_per_cm3": 6.484, "youngs_modulus_gpa": 111.552, "mean_coordination": 5.136, "mean_bond_length_angstrom": 2.096, "formation_energy_ev_per_atom": -1.679, "static_dielectric_constant": 16.42, "refractive_index": 2.224, "bulk_modulus_gpa": 118.171, "shear_modulus_gpa": 41.541, "electronic_dielectric_constant": 4.552, "hse06_gap_between_levels_at_gamma_ev": 2.048, "failures": [], "structure_from_the_learned_potential": {"cubic_cell_side_angstrom": 10.866, "positions_angstrom": {"In": [[9.067, 0.688, 0.94], [9.003, 5.541, 2.665], [4.469, 1.03, 4.278], [1.499, 10.298, 6.81], [9.882, 4.713, 5.723], [7.486, 9.303, 9.35], [0.283, 8.464, 1.857], [6.444, 3.836, 2.685], [7.379, 8.329, 2.538], [5.216, 0.085, 7.504], [1.7, 7.079, 6.229], [5.853, 0.775, 0.592], [4.9, 7.034, 7.94], [4.239, 4.895, 5.492], [3.898, 6.521, 2.906], [5.419, 4.516, 10.55], [2.701, 1.711, 9.544], [3.541, 9.608, 9.511]], "O": [[7.941, 8.624, 4.766], [7.208, 7.966, 0.116], [5.342, 7.033, 5.893], [7.25, 6.443, 3.384], [6.081, 4.296, 6.409], [8.453, 6.024, 6.737], [5.464, 10.404, 5.435], [10.813, 8.178, 6.527], [4.87, 9.489, 0.32], [2.572, 5.98, 4.556], [7.521, 2.047, 1.636], [0.324, 1.154, 5.83], [10.755, 4.752, 1.833], [5.403, 9.026, 8.409], [2.925, 3.369, 6.414], [1.941, 6.77, 2.029], [0.831, 7.847, 10.739], [1.57, 5.056, 9.911], [7.624, 0.379, 10.244], [3.215, 2.769, 3.738], [0.999, 2.804, 8.574], [4.276, 5.993, 0.834], [0.457, 3.727, 4.502], [5.113, 3.044, 1.072], [3.246, 5.931, 7.272], [10.736, 9.493, 3.782], [10.294, 6.291, 4.282], [4.748, 0.903, 9.66], [8.958, 3.053, 7.03], [3.139, 0.38, 7.765], [4.91, 8.338, 3.108], [9.407, 8.351, 9.193], [6.116, 5.894, 9.137], [9.844, 2.572, 10.78], [6.142, 2.255, 4.139], [10.616, 1.221, 2.418], [2.687, 8.798, 5.518], [3.681, 7.455, 9.725], [7.511, 10.559, 7.673], [7.487, 10.322, 2.065], [2.569, 0.491, 4.917], [10.76, 0.008, 8.192], [9.351, 5.512, 9.462], [1.83, 8.797, 8.296], [6.231, 1.841, 7.09], [4.496, 0.645, 2.237], [1.951, 2.214, 0.734], [10.439, 10.081, 0.492], [4.953, 4.916, 3.575], [1.925, 10.689, 10.277], [7.008, 3.325, 9.344], [2.058, 9.697, 2.164], [8.263, 3.996, 4.281], [9.324, 7.467, 1.716], [3.824, 3.639, 9.076], [7.426, 4.865, 1.123], [0.549, 5.424, 7.136], [8.356, 0.952, 4.951]], "Sn": [[1.767, 2.387, 5.06], [7.404, 2.789, 5.68], [2.127, 4.406, 8.032], [0.304, 9.446, 9.535], [2.339, 6.55, 0.049]], "Zn": [[7.371, 0.899, 3.286], [10.67, 4.138, 9.922], [7.584, 1.526, 8.622], [5.352, 7.564, 0.077], [9.819, 8.131, 4.886], [10.405, 1.793, 7.582], [7.217, 6.729, 5.322], [7.754, 5.0, 8.329], [3.451, 2.501, 1.86], [5.328, 3.318, 7.943], [8.15, 3.404, 0.141], [0.206, 2.929, 1.573], [8.917, 6.947, 10.705], [1.02, 5.373, 3.392], [10.159, 0.542, 4.201], [7.598, 10.164, 5.808], [1.811, 9.742, 4.059], [4.649, 8.658, 5.067], [9.881, 6.943, 7.834], [3.966, 9.638, 1.98], [1.273, 0.375, 1.223]]}}, "structure_relaxed_by_dft": {"cubic_cell_side_angstrom": 10.831, "positions_angstrom": {"In": [[9.037, 0.689, 0.953], [8.986, 5.526, 2.662], [4.448, 1.039, 4.265], [1.456, 10.238, 6.782], [9.856, 4.7, 5.711], [7.45, 9.276, 9.338], [0.276, 8.423, 1.861], [6.444, 3.83, 2.67], [7.33, 8.296, 2.514], [5.192, 0.08, 7.472], [1.689, 7.053, 6.202], [5.824, 0.793, 0.583], [4.898, 6.999, 7.9], [4.232, 4.865, 5.472], [3.899, 6.5, 2.9], [5.408, 4.508, 10.514], [2.693, 1.703, 9.513], [3.505, 9.557, 9.46]], "O": [[7.894, 8.592, 4.735], [7.177, 7.95, 0.148], [5.322, 6.995, 5.853], [7.221, 6.403, 3.362], [6.074, 4.296, 6.409], [8.434, 6.013, 6.707], [5.454, 10.378, 5.403], [10.787, 8.19, 6.498], [4.853, 9.485, 0.286], [2.574, 5.958, 4.547], [7.513, 2.067, 1.644], [0.313, 1.145, 5.825], [10.73, 4.746, 1.818], [5.388, 8.986, 8.367], [2.918, 3.346, 6.405], [1.938, 6.752, 2.037], [0.83, 7.819, 10.708], [1.555, 5.036, 9.885], [7.597, 0.379, 10.226], [3.197, 2.783, 3.733], [0.999, 2.792, 8.545], [4.26, 5.961, 0.837], [0.458, 3.723, 4.499], [5.109, 3.031, 1.065], [3.238, 5.913, 7.243], [10.703, 9.469, 3.771], [10.278, 6.278, 4.274], [4.755, 0.944, 9.594], [8.931, 3.058, 7.025], [3.109, 0.347, 7.74], [4.931, 8.309, 3.073], [9.36, 8.314, 9.176], [6.118, 5.901, 9.123], [9.822, 2.533, 10.729], [6.118, 2.257, 4.133], [10.599, 1.232, 2.421], [2.694, 8.762, 5.5], [3.668, 7.416, 9.687], [7.495, 10.518, 7.653], [7.46, 10.296, 2.063], [2.556, 0.483, 4.896], [10.699, 0.004, 8.178], [9.316, 5.478, 9.425], [1.801, 8.743, 8.275], [6.2, 1.833, 7.052], [4.475, 0.648, 2.228], [1.948, 2.225, 0.722], [10.395, 10.042, 0.511], [4.938, 4.883, 3.554], [1.912, 10.656, 10.247], [6.98, 3.316, 9.311], [2.054, 9.651, 2.147], [8.256, 3.98, 4.269], [9.288, 7.438, 1.713], [3.81, 3.647, 9.067], [7.416, 4.877, 1.097], [0.542, 5.42, 7.124], [8.331, 0.959, 4.952]], "Sn": [[1.755, 2.373, 5.053], [7.383, 2.78, 5.668], [2.124, 4.401, 8.016], [0.283, 9.414, 9.52], [2.329, 6.521, 0.058]], "Zn": [[7.336, 0.897, 3.287], [10.634, 4.105, 9.866], [7.549, 1.512, 8.602], [5.328, 7.539, 0.059], [9.769, 8.109, 4.869], [10.355, 1.785, 7.574], [7.195, 6.691, 5.295], [7.727, 4.969, 8.282], [3.443, 2.516, 1.855], [5.297, 3.286, 7.927], [8.147, 3.408, 0.127], [0.217, 2.928, 1.557], [8.861, 6.894, 10.677], [1.039, 5.35, 3.38], [10.122, 0.542, 4.195], [7.572, 10.126, 5.785], [1.815, 9.696, 4.039], [4.654, 8.633, 5.04], [9.854, 6.927, 7.818], [3.958, 9.603, 1.957], [1.273, 0.38, 1.23]]}}, "run_times": ["r²SCAN response to a field in our DFT code, 4 runs (98 to 102 atoms): 28 to 35 s each on one H100."]}